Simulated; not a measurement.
{"formula": "YAu6Al", "space_group": "C2/m", "property": "optical response and colour of a metal", "method": {"name": "r²SCAN", "program": "dft", "known_error": "In our tests on 21 metals, its reflectance near 633 nm missed the measured one by 4 percentage points in the median, but by 19 to 28 in copper, TiN and AuAl₂, and in an earlier test by 38 in VN."}, "notes": ["The spectrum is that of independent particles, without local fields or spin–orbit coupling. The free electrons' damping isn't calculated, but taken as 0.1 eV. The transitions between bands are smeared by 0.1 eV, and their lifetimes, which would smooth peaks and dips, are left out.", "A reflectance is a flat surface's at normal incidence, and the colour is that of its mirror reflection in daylight. They and ε are means over polarisations. The film is free-standing and has that mean ε, and the sunlight is AM1.5G. The sphere is far smaller than the wavelength, and a value for a range is a mean over photon energy.", "r²SCAN puts the filled d bands of Au too high, so any transitions from them begin too low, in a true metal by some tenths of an eV.", "The lowest plasmon is taken as the first energy at which ε₁ rises through zero with an ε₂ under 2, or under 5 if that zero is sharp. The strongest peak of energy loss can lie far higher. Over 8 eV ε₁ often grazes zero, so the plasmon can be many eV wide, and another zero could have counted. Its energy hasn't been tested against measurement."], "structure": {"cell": {"a": 9.325, "b": 4.356, "c": 7.875, "beta": 113.73}, "sites": [["Y", "2a", 0, 0, 0], ["Au", "4i", 0.2216, 0, 0.3808], ["Au", "4i", 0.2535, 0, 0.8579], ["Au", "4i", 0.4812, 0, 0.2723], ["Al", "2c", 0, 0, 0.5]], "relaxed_in": "r²SCAN", "starting_structure": "a calculated one from the Alexandria database"}, "values": {"unscreened_plasma_energy_of_free_electrons_eV": 5.13, "least_unscreened_plasma_energy_over_polarisations_eV": 4.23, "polarisation_of_plasmon_and_onset": "in the direction in which the crystal conducts best", "lowest_plasmon_eV": 11.44, "interband_onset_eV": null, "reflectance_percent": {"450 nm": 58, "550 nm": 66, "633 nm": 68, "650 nm": 69}, "permittivity_at_633_nm": {"ε1": -12, "ε2": 20}, "interband_ε2": {"0.5 eV": 56, "0.75 eV": 56, "1 eV": 48, "1.25 eV": 45, "1.5 eV": 31, "2 eV": 19, "3 eV": 8.0, "5 eV": 6.3}, "plasmonic_quality_−ε1/ε2_at_633_nm": 0.62, "colour_CIELAB": {"L*": 85, "a*": -1, "b*": 7, "C*": 7}, "sunlight_absorbed_by_an_opaque_piece_percent": 32, "daylight_through_a_10_nm_film_percent": 25, "width_of_hyperbolic_range_eV": 0.0, "absorption_of_a_small_sphere_in_water_um2_per_um3": {"400 to 700 nm": 21, "700 to 1350 nm": 3.4}, "mean_interband_ε2_from_800_to_2500_nm": 48}, "ground_state": {"method": "r²SCAN", "program": "dft", "energy_above_hull_meV_per_atom": 58, "magnetic_order": "none"}, "notes_on_the_results": {"notes": ["The free electrons' plasma energy is 5.13 eV (5.7 along b, 5.4 at 30° from a and 4.2 at 53° from c). The plasmon is given for light polarised in the direction in which the crystal conducts best. That polarisation's ε₁ first rises through zero at 6.12 eV, but with an ε₂ of 5.1 that is too damped to count as a plasmon. The lowest zero that is sharp, or has little loss, is the plasmon at 11.44 eV.", "For light polarised in the direction in which the crystal conducts best, the ε₂ of the transitions between bands is already over 1 at 0.3 eV, the lowest energy that is looked at, so no onset is given. A clear window, in which it stays under 1 just above the plasmon, is looked for only where the plasmon lies under 5 eV.", "At 633 nm, depending on the polarisation, the reflectance runs from 66 to 72%, a contrast of 6 points.", "The absorption of a small sphere of it in water has no strong, clear peak between 0.5 and 5 eV, but rises to 70 μm² per μm³ by 5 eV. The sphere's plasmon needs ε₁ near −3.5 and a small ε₂.", "From 0.56 eV to 1.19 eV, ε₁ is negative for one polarisation and positive for another, and that is the widest of several such stretches. But to count as hyperbolic it has to be larger in size than ε₂ in both, and no such range is 0.05 eV wide. Within that stretch it comes nearest at 1.00 eV, where ε is −23 + 50i at 12° from c and 10 + 49i at 36° from a."]}, "run_times": {"this_property": ["r²SCAN single point with independent-particle optics (8 atoms, 400 k-points, 200-point k-mesh for the optics, 114 bands, k·p interpolation between the k-points): 1.9 min on 4 vCPUs (AMD EPYC)."]}}